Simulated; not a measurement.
{"formula": "SrMn2O6", "space_group": "P-31m", "property": "orbital make-up of the electronic states", "method": {"name": "r²SCAN+U (U = 1.7 eV on Mn), with Löwdin's projections of the states", "program": "our DFT code", "known_error": "In our tests on eleven compounds of Cr to Ni, VASP's U, which acts on other orbitals than our DFT code's, gave the d states 1 to 9 points more of the valence edge, in one made the lowest empty state another band's, and moved the d states' centre up by up to 0.4 eV and the anion's p down by up to 0.6 in the five where those were compared, while another choice of orbitals often changes a share by 10 to 60% of itself."}, "notes": ["Our DFT code projects the states on free atoms' orbitals, made orthogonal by Löwdin's method, and our own script averages over energy, so counts and shares are approximate.", "A shell's centre is the mean energy of the middle 80% of its filled states, over all its element's atoms, and its marks are the means around their 10% and 90% points. Its count includes its share of the bonds, so a formally empty shell has one too.", "What a shell has below the lowest energy that is counted, as in the 2s bands of N, O and F, is left out, so its count can be short.", "Energies are from the Fermi level, and states are counted down to −12 eV. A shell may have gaps between its marks, so its centre is a mean and needn't be a level. Weight in a distant band can pull a mark far out, and the centre too.", "The U lowers the filled states of the shell that it acts on and raises the empty ones, so these figures depend on its size.", "Densities of states are of both spins, and are converged to about 5%, except beside narrow peaks and in dips. Those at the Fermi level are averaged over about 0.1 eV, so beside a steep edge they take in its tail.", "The rest of the states lies in shells that aren't named, such as most elements' outer s, or in no orbital, as between the atoms. Most metals' empty p shells aren't projected on, so their neighbours' counts and shares take in part of that weight.", "The empty d shell of Sr is projected on for the shares, and not for the counts.", "The d shell of Sr is wide enough to take in part of the neighbours' states, so its weight at the Fermi level can be too high.", "The remaining notes are on the crystal's structure and ground state.", "r²SCAN+U can choose the wrong magnetic order, or give one to a crystal that really has none."], "caution": "The crystal's structure or ground state is in some doubt; see the notes after the results.", "structure": {"cell": {"a": 4.909, "c": 5.413}, "sites": [["Sr", "1a", 0, 0, 0], ["Mn", "2d", "1/3", "2/3", 0.5], ["O", "6k", 0.3866, 0, 0.3046]], "relaxed_in": "r²SCAN+U (U = 1.7 eV on Mn)", "starting_structure": "a calculated one from the Open Quantum Materials Database"}, "values": {"filled_shells": {"Mn 3d": {"electrons_per_atom": 4.7, "centre_eV": -4.15, "lower_mark_eV": -5.8, "upper_mark_eV": -1.5}, "O 2p": {"electrons_per_atom": 4.8, "centre_eV": -2.68, "lower_mark_eV": -5.1, "upper_mark_eV": -0.8}}, "states_at_the_fermi_level_per_eV_per_atom": 0.43, "mean_states_per_eV_per_atom_in_ranges_from_the_fermi_level": {"−1.5 to 0 eV": 0.79, "−0.3 to 0 eV": 0.42, "0 to 0.3 eV": 0.58, "0 to 1.5 eV": 0.15}, "shares_at_the_fermi_level_percent": {"O 2p": 75, "Mn 3d": 21, "Sr 4d": 1, "the rest": 3}, "states_at_the_fermi_level_per_eV_per_atom_of_its_element": {"Sr 4d": 0.043, "Mn 3d": 0.41, "O 2p": 0.49}}, "ground_state": {"method": "r²SCAN+U", "program": "our DFT code", "energy_above_hull_meV_per_atom": 164, "magnetic_order": "ferromagnetic"}, "notes_on_the_results": {"notes": ["Within 1.5 eV of the Fermi level the density of states, per eV and atom and averaged over about 0.1 eV, is highest (1.49) at −1.30 eV. It stays above half of that from −1.93 to −0.88 eV, which reaches beyond those 1.5 eV. Within 1.5 eV of the Fermi level it is lowest (0.000) at the upper end of that range.", "The remaining notes are on the crystal's structure and ground state.", "The gap depends on the magnetic order: on the k-points of the final runs in r²SCAN+U, an order with opposed spins at +5.9 meV per Mn has a gap of about 0.6 eV, where the given order has none.", "The Mn ions lie on a symmetry axis and, by a rough count from the net moment, may have their d level partly filled, and no run started from a Jahn–Teller distortion that alternates from ion to ion. So r²SCAN+U could have missed a gap that needs such a distortion, or an order of the orbitals or charges.", "The electrons with a U may settle in several states, and this is the lowest that a search found in this cell.", "The crystal comes out as a metal with its U, which suits insulators: a U favours moments, and an order of charges or orbitals that would open a gap can be missed."]}, "run_times": {"this_property": ["Our DFT code, r²SCAN+U single point with density of states, 2 runs (9 atoms, 448 k-points, 3,072-point k-mesh for the density of states, spin-polarised): 25 to 28 s each on 16 vCPUs (AMD EPYC).", "Of these, the runs added for the analysis of the shells (methods run: r²SCAN+U) used 7.5 vCPU-minutes.", "Of these, the runs added for the analysis of the Fermi level (methods run: r²SCAN+U) used 6.7 vCPU-minutes.", "A calculation may also rest on runs that weren't added for it."]}}